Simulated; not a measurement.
{"fragment": "Mo((CH3)3CN)2(N(CH3)2)", "formula": "MoC10H24N3", "face": "Mo(321)", "about": "Part of a network of reactions for the thermal atomic layer deposition of Mo on itself. The slab was cut from the crystal at rev-vdW-DF2's lattice (a = 3.149 Å), and is 8.2 Å thick, with its lowest 45% of atoms held. It has narrow (110) terraces, between close-packed steps. In rev-vdW-DF2's tests of this slab with Cl, CO and an adatom, a finer k-mesh than the energies' moved an energy of adsorption by up to 0.02 eV (0.9%), a wider cell (where the site was the same) by 0.010 eV (0.5%), and more held layers by 0.007 eV (0.4%), where the percentages are of those energies' mean size.", "method": "Plane-wave PAW DFT. rev-vdW-DF2 made the structures and vibrations, from starts that learned potentials proposed, and r²SCAN+rVV10, optB88-vdW and RPBE are single points on those structures. optB88-vdW is close kin to rev-vdW-DF2, so their agreement shows little, and RPBE has no dispersion, so it binds large fragments too weakly. A star marks what is adsorbed. Each fragment is alone in its cell on a clean face, where a film that grows is crowded and rough. Energies are electronic, with no zero-point energy unless they say so. The slab is Mo99, with its lowest 45 atoms held, in a cell of 1.67 nm² by 27.5 Å, with a dipole correction. Its k-mesh is 2×2 shifted for structures and 2×2 shifted for energies, which are extrapolated from a Gaussian smearing of 0.2 eV. Each energy had a search for lower electronic states. rev-vdW-DF2's also tested for a magnet, and the other methods have spin only where it found one. Free molecules and solids were relaxed in rev-vdW-DF2 too, in cells and meshes of their own, and each method has one cutoff for them and the slab. Atoms count as bonded within 1.22 times the sum of their covalent radii plus 0.1 Å, and hollows of different stacking aren't told apart. Wavenumbers are with the slab held still, so by the reduced mass the stretch of a bond to one of its atoms is too low, by up to about half where that atom is much the lighter.", "search": "The learned potential PET-MAD relaxed 112 starts, which were made by docking it at random sites. It then tried 96 changes to the lowest. Another learned potential relaxed 144 more starts. DFT relaxed 4 of the proposed structures.", "known_errors": ["Against 9 binding energies of H, O and small molecules on Ru, Rh and Ir, derived from measurements, the mean absolute error was 0.33 eV (29% of the mean size) in rev-vdW-DF2, 0.49 (43%) in r²SCAN+rVV10, 0.33 (29%) in optB88-vdW and 0.29 (25%) in RPBE. In rev-vdW-DF2, all of them were too strong. RPBE's error is mostly that of NH₃ and two alkanes, which it binds too weakly or not at all. In rev-vdW-DF2, 7 differences between them of over 0.2 eV (0.61 on average) were 25% off, and 100% had the right sign. So rev-vdW-DF2 missed our pass mark (0.2 eV and 25%, with differences under 50% off and 85% right in sign). Trends between faces are barely tested. No measured case had a halogen, a precursor or a large ligand, or was on Mo or a compound.", "In all 26 whole reactions that were checked against tabulated enthalpies (of metal halides, carbonyls and RuO₄), all four methods put the way from the gaseous precursor to the film too far uphill, by a mean 1.6 to 1.9 eV a molecule (47% to 57% of the mean size). Their spread doesn't show this error, and how it's shared among the steps is unknown.", "A random 75 early fragments were searched again, about three times as hard and from another seed. In rev-vdW-DF2 that found a state over 0.1 eV lower (3% of a mean formation energy) in 6 of them, by at most 0.8 eV. The larger ones among them had had about 50 to 65 starts on PET-MAD, where later ones have 112."], "first_starts_that_became_something_else_on_PET-MAD": {"Mo((CH3)3CN)2* + N(CH3)2*": 1}, "formation_energy_eV": {"reaction": "Mo(solid) + 10 CH4(g) + 3 NH3(g) → Mo((CH3)3CN)2(N(CH3)2)* + 12.5 H2(g)", "rev-vdW-DF2": 3.32, "r²SCAN+rVV10": 3.93, "optB88-vdW": 3.01, "RPBE": 8.47, "range": "5.46 eV, 117% of their mean size (0.92 eV without RPBE)", "signs": "agree"}, "in_rev-vdW-DF2": {"bonded": "Mo to 6 Mo; N to 1 Mo (×2); N to 2 Mo", "bonds_to_the_slab_Å": {"Mo1–Mo(s)": [2.67, 2.73, 2.88, 2.97, 3.2, 3.33], "N15–Mo(s)": [2.04], "N29–Mo(s)": [2.08, 2.15], "N34–Mo(s)": [2.25]}, "own_bonds_Å": {"C2–C6": 1.53, "C6–C7": 1.53, "C6–C11": 1.54, "Mo1–N15": 1.91, "C6–N15": 1.48, "C16–C20": 1.53, "C20–C21": 1.53, "C20–C25": 1.54, "Mo1–N29": 2.1, "C20–N29": 1.5, "Mo1–N34": 2.18, "C30–N34": 1.47, "N34–C35": 1.47}, "bader_charge_e": -1.31, "bader_charges_e": {"Mo1": 1.08, "C2": -0.01, "C6": 0.36, "C7": 0.01, "C11": 0.01, "N15": -1.12, "C16": 0.01, "C20": 0.33, "C21": 0.02, "C25": -0.01, "N29": -1.26, "C30": 0.28, "N34": -1.09, "C35": 0.3}, "work_function_eV": {"clean": 4.46, "with_it": 3.49}, "d_band_centre_of_the_bonded_atoms_when_clean_eV": -0.19, "largest_move_of_a_slab_atom_Å": 0.22, "wavenumbers_cm-1": "51 62 68 71 90 99 111 120 135 158 169 172 177 197 207 220 227 232 242 246 264 275 282 288 302 309 333 347 361 378 382 398 409 478 486 496 503 506 539 601 754 774 874 875 890 897 898 902 910 926 951 974 996 1004 1005 1007 1049 1089 1098 1137 1146 1176 1178 1189 1196 1202 1295 1331 1336 1341 1354 1356 1369 1377 1378 1383 1390 1401 1407 1409 1412 1414 1421 1429 1434 1436 1439 1447 1449 1454 2708 2777 2788 2820 2871 2883 2886 2905 2939 2942 2946 2946 2953 2955 2975 2976 2982 2993 2996 3006 3013 3018 3023 3044", "poses_and_their_eV_above_it_on_the_structures_mesh": [["Mo to 6 Mo; N to 1 Mo (×2); N to 2 Mo", 0.0], ["Mo to 6 Mo; C to 1 Mo; N to 2 Mo (×2); N to 1 Mo", 0.09], ["Mo to 6 Mo; N to 2 Mo (×2); N to 1 Mo", 0.11], ["Mo to 6 Mo; C to 1 Mo; N to 3 Mo; N to 2 Mo; N to 1 Mo", 0.37]], "structure_Å": "Mo1 0.00 0.00 1.07; C2 0.75 3.89 2.74; H3 1.27 4.52 1.98; H4 -0.35 3.99 2.65; H5 1.05 4.30 3.72; C6 1.20 2.43 2.60; C7 2.72 2.38 2.46; H8 3.08 1.35 2.32; H9 3.07 2.96 1.57; H10 3.21 2.83 3.34; C11 0.80 1.68 3.88; H12 1.33 2.09 4.75; H13 1.07 0.61 3.80; H14 -0.28 1.76 4.07; N15 0.59 1.78 1.41; C16 2.43 -1.90 3.43; H17 2.44 -0.80 3.50; H18 3.24 -2.19 2.74; H19 2.67 -2.31 4.42; C20 1.08 -2.43 2.94; C21 -0.05 -2.07 3.90; H22 -0.98 -2.58 3.59; H23 0.19 -2.39 4.92; H24 -0.25 -0.99 3.91; C25 1.18 -3.97 2.87; H26 1.34 -4.38 3.88; H27 2.02 -4.29 2.23; H28 0.25 -4.41 2.47; N29 0.79 -1.88 1.57; C30 -2.87 -1.02 2.03; H31 -2.57 -1.92 1.48; H32 -2.74 -1.20 3.12; H33 -3.96 -0.86 1.86; N34 -2.11 0.16 1.59; C35 -2.47 1.24 2.52; H36 -2.27 0.95 3.57; H37 -1.91 2.16 2.29; H38 -3.56 1.45 2.45; Mo(s) -0.25 -0.81 -1.46; Mo(s) 2.14 0.53 -1.43; Mo(s) 0.16 2.20 -0.54; Mo(s) -2.25 0.75 -0.58; Mo(s) 2.31 -1.59 0.06; Mo(s) -0.10 -3.05 0.10"}, "run_times": ["a search for a fragment's poses with the learned potential PET-MAD (137 atoms): 1,221 s on 16 vCPUs (AMD EPYC).", "relaxations with a learned potential, and not DFT (137 atoms): 41 s on one shared H100.", "rev-vdW-DF2 relaxation of a slab, 5 runs (99 to 137 atoms): 82 to 965 s each on 16 vCPUs (AMD EPYC, Intel Xeon).", "rev-vdW-DF2 single point on a slab, with a search for lower electronic states, 4 runs (99 to 137 atoms): 55 to 866 s each on 16 vCPUs (AMD EPYC, Intel Xeon).", "r²SCAN+rVV10 single point on a slab, with a search for lower electronic states, 2 runs (99 to 137 atoms): 239 to 343 s each on 16 vCPUs (AMD EPYC).", "optB88-vdW single point on a slab, with a search for lower electronic states, 2 runs (99 to 137 atoms): 96 to 105 s each on 16 vCPUs (AMD EPYC).", "RPBE single point on a slab, with a search for lower electronic states, 2 runs (99 to 137 atoms): 40 to 169 s each on 16 vCPUs (AMD EPYC, Intel Xeon).", "rev-vdW-DF2 force constants of an adsorbate by finite differences in the DFT code, 7 runs (137 atoms): 1,620 to 5,630 s each on 16 vCPUs (AMD EPYC, Intel Xeon)."]}